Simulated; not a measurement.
{"formula": "CoSc7I12", "space_group": "R-3", "property": "band gap", "method": {"name": "HSE06, without phonons or spin–orbit coupling, but for the values that name the coupling", "program": "dft", "known_error": "In our tests on eight compounds of Cr, Fe, Co or Ni without moments, HSE06's gap was always wider than the measured one, by 0.5 to 2.3 eV, about as much as it lay above plain r²SCAN's."}, "notes": ["If this gap lies between the filled and the empty d levels of Co, HSE06 may overstate it, since in pyrite it sets such levels over 1 eV farther apart than GW does (Zhang and Jiang, 2021, Front. Chem. 9, 747972).", "The change that spin–orbit coupling makes to the gap is from HSE06 made self-consistent with it.", "Coordinates of k are in the reciprocal axes of the conventional cell."], "caution": "The crystal's structure or ground state is in some doubt; see the notes after the results.", "structure": {"cell": {"a": 14.811, "c": 10.218}, "sites": [["Co", "3a", 0, 0, 0], ["Sc", "3b", 0, 0, 0.5], ["Sc", "18f", 0.0426, 0.1513, 0.8673], ["I", "18f", 0.0216, 0.5877, 0.6611], ["I", "18f", 0.0513, 0.1779, 0.3359]], "relaxed_in": "r²SCAN+rVV10", "starting_structure": "a calculated one from the Materials Project"}, "values": {"band_gap_eV": 0.74, "gap_type": "indirect", "valence_top_at": "zone-boundary point k = (0.5, 0.5, 0)", "conduction_bottom_at": "zone-boundary point k = (0.5, 0, 0.5)", "least_direct_gap_eV": 0.8, "least_direct_gap_at": "zone-boundary point k = (0.5, 0, 0.5)", "band_gap_with_spin_orbit_eV": 0.75, "least_direct_gap_with_spin_orbit_eV": 0.8}, "ground_state": {"method": "r²SCAN+rVV10", "program": "dft", "energy_above_hull_meV_per_atom": 0, "band_gap_eV": 0.32, "band_gap_with_spin_orbit_eV": 0.32, "magnetic_order": "none"}, "notes_on_the_results": {"notes": ["The coupling changes the ground state's gap by at most a third, and on average narrows its direct gaps by under a third of the least one, so the bands are taken not to be inverted by it.", "The remaining notes are on the crystal's structure and ground state.", "The ground state's band edges weren't searched for again with spin–orbit coupling, so its gap with that may be too wide."]}, "run_times": {"this_property": ["HSE06 single point with band energies (20 atoms, 3×3×3 k-mesh, bands at 5 k-points): 40 s on 32 vCPUs (AMD EPYC).", "HSE06 single point with band energies (20 atoms, 2×2×2 k-mesh, bands at 3 k-points): 42 s on 16 vCPUs (AMD EPYC).", "HSE06 single point (20 atoms, 3×3×3 k-mesh): 29 s on 32 vCPUs (AMD EPYC).", "HSE06 single point (20 atoms, 2×2×2 k-mesh): 20 s on 16 vCPUs (AMD EPYC).", "HSE06+SOC single point with band energies (20 atoms, 3×3×3 k-mesh, bands at 2 k-points): 7.0 min on 32 vCPUs (AMD EPYC).", "Together these used 4.6 vCPU-hours."]}}